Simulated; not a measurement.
{"formula": "BaTi3(BO3)4", "space_group": "C2", "property": "altermagnetism and spin splitting", "method": {"name": "r²SCAN+U (U = 1.4 eV on Ti)", "program": "dft", "known_error": "Its classing of a given order agreed with a second analysis for all 137 antiferromagnets in our tests, so it is as sure as the calculated order and structure."}, "notes": ["These values belong to the calculated collinear order, which may well not be the real one, and another order would have others.", "The remaining notes are on the crystal's structure and ground state.", "r²SCAN+U can choose the wrong magnetic order, or give one to a crystal that really has none.", "A U can give moments to a compound with one d electron that really has none, as it does the metal SrVO₃, and VO₂, whose ions really pair.", "With a U, an order of the d orbitals can distort a crystal far more than it really does."], "caution": "The crystal's structure or ground state is in some doubt; see the notes after the results.", "values": {"is_altermagnet": false, "largest_spin_moment_within_a_sphere_μB": 0.67}, "structure": {"cell": {"a": 7.783, "b": 9.63, "c": 6.251, "beta": 112.01}, "sites": [["Ba", "2a", 0, 0, 0], ["Ti", "2a", 0, 0.4415, 0], ["Ti", "4c", 0.2253, 0.7708, 0.5589], ["B", "2b", 0, 0.0514, 0.5], ["B", "2b", 0, 0.4935, 0.5], ["B", "4c", 0.2194, 0.7168, 0.0628], ["O", "2b", 0, 0.6349, 0.5], ["O", "2b", 0, 0.9065, 0.5], ["O", "4c", 0.0603, 0.4209, 0.346], ["O", "4c", 0.104, 0.1196, 0.4014], ["O", "4c", 0.1806, 0.5758, 0.0287], ["O", "4c", 0.1835, 0.7886, 0.224], ["O", "4c", 0.1988, 0.2825, 0.0749]], "relaxed_in": "r²SCAN+U (U = 1.4 eV on Ti)", "starting_structure": "a calculated one from the Alexandria database"}, "ground_state": {"method": "r²SCAN+U", "program": "dft", "energy_above_hull_meV_per_atom": 38, "magnetic_order": "antiferromagnetic", "kind_of_order_is_decided_in_this_method": false}, "notes_on_the_results": {"notes": ["In the calculated order, spins are opposed in all of the Ti2–Ti2 pairs at 3.30 Å and in all at 4.60 Å. An element's sites are numbered as they come in the structure. The real crystal's pattern can be another.", "It isn't an altermagnet, since a translation takes one spin's atoms to the other's, which makes the two spins' bands the same at every k-point. None of the orders that were searched is one.", "The remaining notes are on the crystal's structure and ground state.", "The crystal's relaxation began in space group R32 with 20 atoms in the primitive cell, and didn't keep that symmetry.", "Against the structure on which the magnetic orders were first compared, the lowest one's relaxation strains the crystal by up to 1.3% and shifts atoms by up to 0.09 Å."]}}